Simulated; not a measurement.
{"formula": "Ba4RhO2", "space_group": "Cmcm", "property": "plasma frequency and Fermi velocity", "method": {"name": "r²SCAN+rVV10", "program": "The DFT code and BoltzTraP2 26.3.1", "known_error": "In our tests on 28 metals, its plasma frequencies missed the measured ones by 13% in the median and were mostly too high, most of all in the magnets Fe and FeSn, at 1.7 and 2.6 times the measured."}, "notes": ["BoltzTraP2 interpolated the bands from 258 irreducible k-points. The sums over the Fermi surface are at 300 K, without spin–orbit coupling. The plasma frequency is Drude's, unscreened. All electrons are taken to have one mean free path λ, which isn't calculated. Correlations that make electrons heavier are left out."], "values": {"plasma_frequency_eV": 2.14, "rms_fermi_velocity_1e5_m_per_s": 3.33, "resistivity_times_mean_free_path_1e-16_ohm_m2": 37.6, "lowest_plasma_frequency_eV": 0.95, "highest_plasma_frequency_eV": 2.91, "resistivity_times_mean_free_path_along_best_axis_1e-16_ohm_m2": 20.0, "resistivity_times_mean_free_path_along_worst_axis_1e-16_ohm_m2": 150}, "structure": {"cell": {"a": 4.1, "b": 13.259, "c": 13.271}, "sites": [["Ba", "4a", 0, 0, 0], ["Ba", "4c", 0, 0.4358, 0.25], ["Ba", "8f", 0, 0.2756, 0.6124], ["Rh", "4c", 0, 0.1011, 0.25], ["O", "8f", 0, 0.3692, 0.054]], "relaxed_in": "r²SCAN+rVV10", "starting_structure": "a calculated one from the Alexandria database"}, "ground_state": {"method": "r²SCAN+rVV10", "program": "dft", "energy_above_hull_meV_per_atom": 92, "magnetic_order": "none"}, "notes_on_the_results": {"notes": ["The plasma frequency is 2.91 eV along a, 2.09 along c and 0.95 along b, with a root mean square of 2.14. On their own k-mesh, these sums have 0.41 states per eV and atom at the Fermi level.", "The resistivity times λ is 20.0 × 10⁻¹⁶ Ω m² along a, 43.3 along c and 150 along b, with a harmonic mean of 37.6."]}, "run_times": {"this_property": ["r²SCAN+rVV10 single point with band energies, 5 runs (14 atoms, 180 k-points): from 18 s (bands at 54 k-points) to 60 s (bands at 320 k-points) on 16 vCPUs, summing to 2.8 min.", "BoltzTraP2, band interpolation and Boltzmann transport, 3 runs (14 atoms, 6 bands): from 2 s (54 irreducible k-points) to 3 s (258 irreducible k-points) on 4 vCPUs (AMD EPYC), summing to 7 s.", "Together these used 46 vCPU-minutes."]}}